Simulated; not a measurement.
{"formula": "La5Cu5O13", "space_group": "P4/m", "property": "surface energy and work function", "of": {"face": "(2 1 0)", "terminations": ["O, with LaCuO2 at 0.93 Å beneath it as cut", "CuO, with O at 0.18 Å and La2CuO at 0.90 Å beneath it as cut"]}, "method": {"name": "r²SCAN on a slab", "program": "dft", "known_error": "In our r²SCAN tests on four faces of Fe and Ni, work functions were 0.25 to 1.0 eV too low, and Fe's mean surface energy matched measurement; other magnets' are untested."}, "notes": ["The slab was started in the crystal's magnetic order, and no other was tried at the face.", "The surface stress is rough: in our test on one face of a metal, it went from 0.8 to 1.9 N/m with the mesh and the thickness.", "The moments are sizes, for each element's outermost atoms, however deep those lie. Each is within a sphere whose radius is about 0.4 of its atom's shortest bond, so a change in that bond at the face changes the value by that alone.", "The cut isn't flat, but goes round some atoms.", "The cut breaks 24.5 La–O (2.51 to 2.89 Å) and 6.8 Cu–O (1.90 to 2.21 Å) bonds per nm², for the two new faces together.", "The slab's two sides differ, so its energy and stress are their means, and any pair of numbers is in the order of the terminations.", "The slab is bare and stoichiometric. A learned potential (PET-OMat) chose its cut and starting positions, from which r²SCAN relaxed it, with its middle held. A reconstruction may have been missed, and no other thickness was tried.", "The remaining notes are on the crystal's structure and ground state.", "Without a U, r²SCAN can turn an insulating oxide or halide with moments into a metal.", "r²SCAN can give a metal moments that are too large, or that the real one lacks, and can choose the wrong order."], "caution": "Some of these results are doubtful; see the notes after them.", "values": {"mean_surface_energy_J_per_m2": 1.08, "work_function_eV": [5.15, 4.84], "mean_tensile_surface_stress_averaged_over_directions_N_per_m": 1.1, "outer_atoms_move_out_from_slab_middle_A": [{"O": -0.48}, {"O": -0.76, "Cu": -0.52}], "moment_within_spheres_of_topmost_atoms_μB": [{"Cu": 0.58}, {"Cu": 0.13}], "their_moment_within_spheres_in_the_crystal_μB": [{"Cu": 0.36}, {"Cu": 0.36}]}, "structure": {"cell": {"a": 8.507, "c": 3.868}, "sites": [["La", "1a", 0, 0, 0], ["La", "4j", 0.2219, 0.3661, 0], ["Cu", "1d", 0.5, 0.5, 0.5], ["Cu", "4k", 0.0793, 0.6692, 0.5], ["O", "1c", 0.5, 0.5, 0], ["O", "4j", 0.0778, 0.6733, 0], ["O", "4k", 0.1055, 0.2085, 0.5], ["O", "4k", 0.2674, 0.5493, 0.5]], "relaxed_in": "r²SCAN", "starting_structure": "a calculated one from the Materials Project", "slab": {"atoms": 138, "thickness_A": 11.4, "surface_cell": {"a": 7.74, "b": 19.02, "gamma": 90.0}}}, "ground_state": {"method": "r²SCAN", "program": "dft", "energy_above_hull_meV_per_atom": 18, "magnetic_order": "antiferromagnetic"}, "notes_on_the_results": {"notes": ["Relaxing moves O atoms by up to 2.0 Å, so the values are of a face that has rearranged, and may no longer end as it was cut.", "The remaining notes are on the crystal's structure and ground state.", "The crystal's relaxation began in space group P2/m with 23 atoms in the primitive cell, and ended within 0.03 Å of the higher symmetry of space group P4/m."]}, "run_times": {"this_property": ["The learned potential PET-OMat, first guess at the structure, which DFT may not use (46 atoms): 8 s on 4 vCPUs (AMD EPYC).", "The learned potential PET-OMat, screening and relaxations of candidate slabs, 5 runs: from 8 s (at most 96 atoms) to 9.4 min (at most 141 atoms, 3 faces) on 16 vCPUs, summing to 19 min.", "r²SCAN relaxation in a fixed cell (138 atoms, 10 k-points, spin-polarised, cell with vacuum, 7 steps): 13 min on 32 vCPUs (Intel Xeon).", "r²SCAN relaxation in a fixed cell, 4 runs (92 atoms, spin-polarised, cell with vacuum): from 7.3 min (25 k-points, 7 steps) to 11 min (15 k-points, 7 steps) on 16 vCPUs (AMD EPYC), summing to 36 min.", "r²SCAN single point, 7 runs (spin-polarised): from 2.2 min (46 atoms, 385 k-points) to 16 min (92 atoms, 35 k-points, cell with vacuum) on 16 vCPUs (AMD EPYC), summing to 56 min.", "Together these used 37 vCPU-hours.", "These runs were for 4 cuts of its faces together."]}}